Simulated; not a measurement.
{"formula": "BaSrPd2P2", "space_group": "P-3m1", "property": "surface energy and work function", "of": {"face": "(0 0 0 1)", "termination": "half a plane of Ba, with PdP at 2.41 Å beneath it as cut"}, "method": {"name": "r²SCAN on a slab", "program": "dft", "known_error": "In our r²SCAN tests, work functions were 0.2 eV too low on average and up to 0.7 (37 faces of 16 crystals), and five elements' mean surface energies within 21% of measurement; compounds' are untested."}, "notes": ["The surface stress is rough: in our test on one face of a metal, it went from 0.8 to 1.9 N/m with the mesh and the thickness.", "The cut leaves half of one plane on each side, and a face that ends in a whole plane can have very different values.", "The cut breaks 19.9 Ba–P (3.40 Å) bonds per nm², for the two new faces together.", "The slab is bare and stoichiometric. A learned potential (PET-OMat) chose its cut and starting positions, from which r²SCAN relaxed it. A reconstruction may have been missed, and no other thickness was tried."], "caution": "Some of these results are doubtful; see the notes after them.", "structure": {"cell": {"a": 4.173, "c": 9.236}, "sites": [["Ba", "1a", 0, 0, 0], ["Sr", "1b", 0, 0, 0.5], ["Pd", "2d", "1/3", "2/3", 0.2605], ["P", "2d", "1/3", "2/3", 0.7396]], "relaxed_in": "r²SCAN", "starting_structure": "a calculated one from the Alexandria database", "slab": {"atoms": 24, "thickness_A": 18.5, "surface_cell": {"a": 4.17, "b": 7.23, "gamma": 90.0}}}, "values": {"surface_energy_J_per_m2": 1.03, "work_function_eV": 1.37, "tensile_surface_stress_averaged_over_directions_N_per_m": 0.7, "outer_atoms_move_out_from_slab_middle_A": {"Ba": -0.39}}, "ground_state": {"method": "r²SCAN", "program": "dft", "energy_above_hull_meV_per_atom": 18, "magnetic_order": "none"}, "notes_on_the_results": {"notes": ["Those differ slightly, which adds to the error of any difference between the runs, and can by itself fail a check."]}, "run_times": {"this_property": ["The learned potential PET-OMat, first guess at the structure, which DFT may not use (6 atoms): 7 s on 4 vCPUs (Intel Xeon).", "The learned potential PET-OMat, screening and relaxations of candidate slabs, 4 runs (at most 112 atoms): from 28 s (1 face) to 3.2 min (13 faces) on 16 vCPUs (AMD EPYC), summing to 4.9 min.", "r²SCAN relaxation in a fixed cell, 4 runs (cell with vacuum): from 40 s (24 atoms, 45 k-points, 5 steps) to 2.4 min (48 atoms, 20 k-points, 6 steps) on 16 vCPUs (Intel Xeon), summing to 5.6 min.", "r²SCAN single point, 5 runs: from 47 s (12 atoms, 832 k-points) to 94 s (48 atoms, 42 k-points, cell with vacuum) on 16 vCPUs (Intel Xeon), summing to 6.3 min.", "r²SCAN single point, 2 runs (6 atoms): 76 s (1,404 k-points) and 88 s (1,495 k-points) on 4 vCPUs (Intel Xeon).", "r²SCAN single point (24 atoms, 104 k-points, cell with vacuum): 99 s on 16 vCPUs (Intel Xeon).", "Together these used 5.1 vCPU-hours.", "These runs were for 4 cuts of its faces together."]}}